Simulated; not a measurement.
{"step": "CH2CHCH* + O* → CH2CHC* + OH*", "face": "Ir(111)", "about": "Part of a network of reactions for the thermal atomic layer deposition of Ir on itself. The slab was cut from the crystal at rev-vdW-DF2's lattice (a = 3.859 Å), and is 11.1 Å thick, with its lowest 67% of atoms held. In rev-vdW-DF2's tests of this slab with Cl, CO and an adatom, a finer k-mesh than the energies' moved an energy of adsorption by up to 0.02 eV (1.0%), a wider cell (where the site was the same) by 0.05 eV (2.3%), and more held layers by 0.06 eV (2.9%), where the percentages are of those energies' mean size.", "method": "Plane-wave PAW DFT in our DFT code. rev-vdW-DF2 made the structures and vibrations, from starts that learned potentials proposed, and r²SCAN+rVV10, optB88-vdW and RPBE are single points on those structures. optB88-vdW is close kin to rev-vdW-DF2, so their agreement shows little, and RPBE has no dispersion, so it binds large fragments too weakly. A star marks what is adsorbed. Each fragment is alone in its cell on a clean face, where a film that grows is crowded and rough. Energies are electronic, with no zero-point energy unless they say so. The slab is Ir96, with its lowest 64 atoms held, in a cell of 1.03 nm² by 27.5 Å, with a dipole correction. Its k-mesh is 2×2 shifted for structures and 3×3 shifted for energies, which are extrapolated from a Gaussian smearing of 0.2 eV. Each energy had a search for lower electronic states. rev-vdW-DF2's also tested for a magnet, and the other methods have spin only where it found one. Wavenumbers are with the slab held still, so by the reduced mass the stretch of a bond to one of its atoms is too low, by up to about half where that atom is much the lighter. Reactants and products are each at their lowest found, and apart, from runs that aren't among those timed here. Atoms count as bonded within 1.22 times the sum of their covalent radii plus 0.1 Å, and hollows of different stacking aren't told apart.", "search": "The learned potential PET-MAD began 18 scans and 40 guesses with the bonds half made, and refined the lowest, which it also tried at 24 other places. Another learned potential climbed from 32 copies of the lowest tops. DFT tried 3 of the lowest paths, and a lower one may exist. Moves between sites and conformers are taken to be faster than the step. One calculator jumped between all these structures, which is the likely cause of any warning on its trajectory's energy.", "known_errors": ["Against 15 barriers of small molecules on Ru, Rh, Ir and NiAl, derived from measurements (three are those of functionals that match molecular beams, one of them RPBE), the mean absolute error was 0.41 eV (46% of the mean size) in rev-vdW-DF2, 0.50 (55%) in r²SCAN+rVV10, 0.35 (39%) in optB88-vdW and 0.16 (18%) in RPBE. On average rev-vdW-DF2 put the 7 from the gas 0.56 eV (77%) too low, the 5 splittings on the surface 0.29 eV (31%) too low and the 3 recombinations 0.28 eV (22%) too high. In rev-vdW-DF2, 29 differences between them of over 0.2 eV (0.87 on average) were 58% off, and 86% had the right sign. So rev-vdW-DF2 missed our pass mark (0.2 eV and 25%, with differences under 50% off and 85% right in sign). RPBE met it. Trends between faces are barely tested. No measured case had a halogen, a precursor or a large ligand, or was on Mo or a silicide.", "A random 162 steps were searched again on PET-MAD alone, about three times as hard and from another seed. In rev-vdW-DF2 its top was over 0.1 eV lower (about 14% of a typical barrier) in 24, and that much higher in 11. Only 10 of the lower ones were converged saddles that lead to the products, and those were at most 0.5 eV lower.", "As a test of the program alone, VASP made r²SCAN+rVV10 single points on the same structures for 1099 steps of smaller fragments without spin. Its barriers differed from our DFT code's by a mean 0.004 eV (0.6% of their mean size), and by at most 0.03."], "outcome": "The top is a saddle that was converged on DFT's forces, with a negative curvature along its mode. DFT relaxations from its two sides gave the structures before and after it. Those could stop at 0.05 eV/Å, so either may be a shelf and no true minimum.", "top_above_the_reactants_eV": {"rev-vdW-DF2": 1.31, "r²SCAN+rVV10": 1.41, "optB88-vdW": 1.36, "RPBE": 1.33, "range": "0.10 eV, 7% of their mean size (0.10 eV without RPBE)"}, "reaction_energy_eV": {"rev-vdW-DF2": 0.06, "r²SCAN+rVV10": 0.05, "optB88-vdW": 0.09, "RPBE": 0.03, "range": "0.06 eV, of values near zero (0.04 eV without RPBE)", "signs": "too near zero to tell"}, "rates": {"about": "By transition-state theory, at kT/h over the highest in free energy of the top and the two sides, with no tunnelling, diffusion or count of equivalent paths. Where two fragments meet, a constant is per site, and is to be multiplied by both coverages. The adsorbate's atoms vibrate harmonically on a rigid slab, with imaginary modes and those under 50 cm⁻¹ raised to that, which understates the entropy of what is loosely bound.", "°C": [200, 300, 400], "forward": {"rev-vdW-DF2_zero_point_change_to_the_top_eV": -0.15, "rev-vdW-DF2_prefactor_over_the_top_at_300_°C_per_s": "9.0e+12", "log10_rate_constant_per_s": {"rev-vdW-DF2": [0.6, 2.8, 4.4], "r²SCAN+rVV10": [-0.5, 1.9, 3.6], "optB88-vdW": [0.0, 2.3, 4.0], "RPBE": [0.3, 2.6, 4.2], "range": [1.1, 0.9, 0.8], "range_without_RPBE": [1.1, 0.9, 0.8]}}, "backward": {"rev-vdW-DF2_zero_point_change_to_the_top_eV": -0.16, "rev-vdW-DF2_prefactor_over_the_top_at_300_°C_per_s": "6.3e+12", "log10_rate_constant_per_s": {"rev-vdW-DF2": [1.2, 3.2, 4.7], "r²SCAN+rVV10": [-0.1, 2.2, 3.8], "optB88-vdW": [1.0, 3.1, 4.6], "RPBE": [0.6, 2.8, 4.3], "range": [1.3, 1.0, 0.9], "range_without_RPBE": [1.3, 1.0, 0.9]}}}, "in_rev-vdW-DF2": {"apart": {"CH2CHCH*": "C to 2 Ir; C to 1 Ir (×2)", "O*": "O to 3 Ir", "CH2CHC*": "C to 3 Ir; C to 1 Ir (×2)", "OH*": "O to 2 Ir"}, "along_the_path": {"before": {"eV_against_the_top_on_the_structures_mesh": -1.2, "parting_C1–H2_Å": 1.1, "forming_H2–O8_Å": 2.4, "bonded": "C to 2 Ir; C to 1 Ir (×2); O to 3 Ir"}, "top": {"eV_against_the_top_on_the_structures_mesh": 0.0, "parting_C1–H2_Å": 1.37, "forming_H2–O8_Å": 1.28, "bonded": "C to 3 Ir; C to 1 Ir (×2); O to 2 Ir"}, "after": {"eV_against_the_top_on_the_structures_mesh": -0.84, "parting_C1–H2_Å": 2.33, "forming_H2–O8_Å": 0.98, "bonded": "C to 3 Ir; C to 1 Ir (×2); O to 2 Ir"}}, "at_the_top": {"bonds_to_the_slab_Å": {"C1–Ir(s)": [1.99, 2.22, 2.28], "C3–Ir(s)": [2.17], "C5–Ir(s)": [2.15], "O8–Ir(s)": [2.03, 2.17]}, "own_bonds_Å": {"C1–H2": 1.37, "C1–C3": 1.45, "C3–H4": 1.1, "C3–C5": 1.5, "C5–H6": 1.1, "C5–H7": 1.1}, "bader_charge_e": -0.93, "bader_charges_e": {"C1": -0.47, "H2": 0.4, "C3": -0.07, "H4": 0.06, "C5": -0.1, "H6": 0.03, "H7": 0.04, "O8": -0.83}, "work_function_eV": {"clean": 5.75, "with_it": 5.25}, "d_band_centre_of_the_bonded_atoms_when_clean_eV": -2.13, "largest_move_of_a_slab_atom_Å": 0.15, "wavenumbers_cm-1": "1594i 181 206 261 291 375 428 462 487 534 580 697 835 925 964 1024 1058 1124 1260 1370 1382 2945 3005 3020", "structure_Å": "C1 0.00 0.00 1.47; H2 -0.70 -1.07 1.97; C3 0.93 0.92 2.10; H4 1.66 0.55 2.83; C5 0.50 2.35 2.17; H6 1.24 2.98 2.68; H7 -0.50 2.48 2.63; O8 -1.25 -2.16 1.58; Ir(s) 1.67 0.67 0.07; Ir(s) 0.30 -1.74 0.13; Ir(s) -1.20 0.67 0.03; Ir(s) 0.25 3.02 0.14; Ir(s) -2.54 -1.73 0.08"}}, "run_times": ["a search for a fragment's poses with the learned potential PET-MAD (103 atoms): 617 s on 16 vCPUs (AMD EPYC).", "a search for a step's saddles with the learned potential PET-MAD (104 atoms): 2,408 s on 16 vCPUs (AMD EPYC).", "rev-vdW-DF2 search for a saddle and its ends in our DFT code, with the learned potential PET-MAD choosing the steps (104 atoms): 1,349 s on 16 vCPUs (AMD EPYC).", "rev-vdW-DF2 relaxation of a slab in our DFT code (96 atoms): 58 s on 16 vCPUs (AMD EPYC).", "rev-vdW-DF2 single point on a slab in our DFT code, with a search for lower electronic states, 3 runs (96 to 104 atoms): 30 to 630 s each on 16 vCPUs (AMD EPYC).", "r²SCAN+rVV10 single point on a slab in our DFT code, with a search for lower electronic states, 2 runs (96 to 104 atoms): 206 to 335 s each on 16 vCPUs (AMD EPYC).", "optB88-vdW single point on a slab in our DFT code, with a search for lower electronic states, 2 runs (96 to 104 atoms): 52 to 152 s each on 16 vCPUs (AMD EPYC).", "RPBE single point on a slab in our DFT code, with a search for lower electronic states, 2 runs (96 to 104 atoms): 39 to 81 s each on 16 vCPUs (AMD EPYC).", "searches for saddles and their ends with a learned potential, and not DFT (104 atoms): 14 s on one shared H100.", "rev-vdW-DF2 force constants of an adsorbate by finite differences in our DFT code, 2 runs (104 atoms): 952 to 1,491 s each on 16 vCPUs (AMD EPYC)."]}